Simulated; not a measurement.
{"formula": "BaAg2SiTe4", "space_group": "I222", "property": "optical response and colour of a metal", "method": {"name": "r²SCAN+rVV10", "program": "dft", "known_error": "In our tests on 21 metals, its reflectance near 633 nm missed the measured one by 4 percentage points in the median, but by 19 to 28 in copper, TiN and AuAl₂, and in an earlier test by 38 in VN."}, "notes": ["The spectrum is that of independent particles, without local fields or spin–orbit coupling. The free electrons' damping isn't calculated, but taken as 0.1 eV. The transitions between bands are smeared by 0.1 eV, and their lifetimes, which would smooth peaks and dips, are left out.", "A reflectance is a flat surface's at normal incidence, and the colour is that of its mirror reflection in daylight. They and ε are means over polarisations. The film is free-standing and has that mean ε, and the sunlight is AM1.5G. The sphere is far smaller than the wavelength, and a value for a range is a mean over photon energy.", "r²SCAN+rVV10 puts the filled d bands of Ag too high, so any transitions from them begin too low, in a true metal by some tenths of an eV.", "The remaining notes are on the crystal's structure and ground state.", "r²SCAN+rVV10 puts Cu's and Ag's filled d levels too high, so such a compound's gap is typically 0.6 to 1.1 eV too narrow, and can close."], "caution": "Some of these results are doubtful; see the notes after them.", "values": {"unscreened_plasma_energy_of_free_electrons_eV": null, "polarisation_of_plasmon_and_onset": "none, as they are those of the mean ε", "lowest_plasmon_eV": null, "interband_onset_eV": null, "reflectance_percent": {"450 nm": 37, "550 nm": 33, "633 nm": 31, "650 nm": 31}, "permittivity_at_633_nm": {"ε1": 12, "ε2": 1.4}, "interband_ε2": {"0.5 eV": 0.41, "0.75 eV": 0.29, "1 eV": 0.29, "1.25 eV": 0.36, "1.5 eV": 0.5, "2 eV": 1.7, "3 eV": 8.0, "5 eV": 11}, "colour_CIELAB": {"L*": 64, "a*": -1, "b*": -4, "C*": 4}, "sunlight_absorbed_by_an_opaque_piece_percent": 70, "daylight_through_a_10_nm_film_percent": 54, "width_of_hyperbolic_range_eV": 0.0, "absorption_of_a_small_sphere_in_water_um2_per_um3": {"400 to 700 nm": 4.7, "700 to 1350 nm": 0.35}, "mean_interband_ε2_from_800_to_2500_nm": 0.35}, "structure": {"cell": {"a": 7.485, "b": 7.745, "c": 8.685}, "sites": [["Ag", "4i", 0, 0, 0.3258], ["Ba", "2b", 0.5, 0, 0], ["Si", "2d", 0, 0.5, 0], ["Te", "8k", 0.1942, 0.3069, 0.8372]], "relaxed_in": "r²SCAN+rVV10", "starting_structure": "a calculated one, made by putting other elements into a structure from the Materials Project or the Crystallography Open Database and relaxing it with the learned potential PET-OMat"}, "ground_state": {"method": "r²SCAN+rVV10", "program": "dft", "energy_above_hull_meV_per_atom": 13, "magnetic_order": "none"}, "notes_on_the_results": {"notes": ["In this method it is a semimetal, whose few free carriers depend on how the Fermi level is smeared. Their plasma energy comes out about 0.3 eV (0.3 along a, 0.3 along b and 0.2 along c), which is too rough to count as a value, and the plasmon gets none either.", "Up to 8 eV, the mean ε₂ of the transitions between bands has local peaks of 13 at 3.5 eV and 12 at 4.7 eV. It is already over 1 at 0.3 eV, the lowest energy that is looked at, so no onset is given. But it falls under 1 higher up. Counting only energies below 5 eV, it stays there longest from 0.33 eV, and that stretch ends at 1.85 eV.", "At 633 nm, depending on the polarisation, it reflects 33% along a, 32% along b and 28% along c, a contrast of 5 points.", "The absorption of a small sphere of it in water has no strong, clear peak between 0.5 and 5 eV, but rises to 42 μm² per μm³ by 5 eV. The sphere's plasmon needs ε₁ near −3.5 and a small ε₂.", "From 4.77 eV to 5.67 eV, ε₁ is negative for one polarisation and positive for another. But to count as hyperbolic it has to be larger in size than ε₂ in both, and no such range is 0.05 eV wide. Within that stretch it comes nearest at 5.12 eV, where ε is −3.0 + 10i along a, −1.2 + 9.9i along b and 2.9 + 9.7i along c."]}, "run_times": {"this_property": ["r²SCAN+rVV10 single point with independent-particle optics (8 atoms, 5×5×5 k-mesh, 131 bands, k·p interpolation between the k-points): 84 s on 4 vCPUs (AMD EPYC)."]}}